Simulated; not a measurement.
{"material": "amorphous SiO₂/largely crystalline HfO₂ with an oxide layer of 75% Gd and 25% Mg", "family": "dipole layers between amorphous silica and largely crystalline hafnia", "design": {"dopant": "Gd", "codopant": "Mg", "share": 25}, "added_cations_1e14_per_cm2": {"Gd": 5.44, "Mg": 1.81}, "method": "Learned potentials made this structure. NEP89 quenched the two films, and PET-MAD relaxed them, and then, with every mass set to 25 u, melted the middle of the stack at 5000 K, held it at 3200 K for 4.5 ps, cooled it to 1400 K in 9 ps and then to 100 K, and relaxed it. r²SCAN in VASP at 420 eV (PAW, Γ point, dipole correction) then relaxed it for up to 12 steps, towards 0.12 eV/Å. Atoms tagged 0 stayed where the potentials put them, and those tagged 2 moved as one body. A threshold shift is the vacuum step of a blank, which is the same stack with a layer of HfO₂, less this stack's. The learned potential is poor for open 4f shells, so it melted Y in place of Gd, and only the DFT relaxation tells the two apart. There Gd is trivalent, with its 4f electrons held in the core, so their levels are left out of the gap. Our DFT code has no PAW file of Eu, Gd or Yb with 4f in the core, so VASP calculated these cells. The undoped ones are our DFT code's.", "check_against_measurements": "This method missed its check: for six elements, differences between mean shifts were 0.32 V off, where 0.25 was allowed and predicting no change gives 0.44. That supports a large change's direction, and not its size. The other quantities are unchecked. Measured with Gd alone, in other stacks: about −0.35 V from a cap of unknown dose, though +0.11 V without the gate's silicon overlayer (Caraveo-Frescas et al., Applied Physics Letters, 2012).", "limits": "There is no silicon channel, gate metal or fixed charge, and the layer was put at the interface by hand. The potentials have no explicit long-range electrostatics. PET-MAD's energies favour large dipoles more than r²SCAN's do, so it probably exaggerates differences between layers. The slab's free faces can set its gap. The melt's height is fixed by an assumed volume for each oxide, which the added thickness mostly repeats.", "note": "This is one small glass. Its step scatters from glass to glass by 0.6 to 1.2 V, depending on the layer, so only the mean of many is a prediction. A state's shares are of its weight inside VASP's PAW spheres, and another division would give other shares.", "zero_of_the_shifts": "The blank only adds HfO₂ to HfO₂, which should shift nothing, yet its vacuum step lies 0.26 ± 0.05 V from that of the stack with no layer, for an unknown cause. So the zero of these shifts is unsure by about that much, and those from the blank were mostly more negative than the measured ones.", "threshold_shift_of_all_cells_V": {"mean": -0.456, "standard_error": 0.075, "cells": 126, "mean_from_the_stack_with_no_layer": -0.186}, "r2SCAN": {"vacuum_step_hafnia_less_silica_eV": -1.092, "slab_gap_eV": 4.166, "highest_filled_state_shares": {"O": 0.91, "Si": 0.0, "Hf": 0.06, "Gd": 0.03, "Mg": 0.0}, "lowest_empty_state_shares": {"O": 0.15, "Si": 0.0, "Hf": 0.84, "Gd": 0.01, "Mg": 0.0}, "threshold_shift_V": 0.076, "largest_force_left_eV_per_angstrom": 0.183, "dopants": {"Gd": {"effective_coordination_number": 4.88, "oxygen_bond_angstrom": 2.277, "share_of_its_oxygens_on_Si": 0.52, "share_of_its_oxygens_on_Hf": 0.48}, "Mg": {"effective_coordination_number": 4.43, "oxygen_bond_angstrom": 2.077, "share_of_its_oxygens_on_Si": 0.11, "share_of_its_oxygens_on_Hf": 0.89}}, "Si_O_Si_bridges": 43, "oxygens_on_one_Si": 10, "O_O_bonds": 0}, "structure_from_the_learned_potentials": {"cell_angstrom": [10.5, 10.5, 29.0], "elements": "O Si O O O Si Si Si Si O O Si O O O O Si O O O O O O Si O Si O O O O O Si O O O O Si O O Si O O Si O Si Si O O O Si Si Si Si O Si Si O Si O O O Si Si O O O O O O O O O O Hf O O O Hf Hf Hf O O O Hf O O O O Hf Hf Hf Hf O Hf Hf O O O O O Hf Hf O O O Hf Hf Hf O O O O O O O Hf O O O O O O O Hf O O Hf Hf Hf O O Hf O O O O Hf O O O O O O Hf Gd O O O Mg O O O Mg Gd Gd O O Gd O Gd O O Gd", "tags": "1001110111111100000110001101011101111010101110000101000111010000011100012222111221212111111121221122212122212222111211122112121221112211221122121111111111111111111", "positions_angstrom": [[0.467, 0.274, 11.082], [4.524, 10.298, 5.874], [1.972, 4.996, 6.42], [7.18, 8.516, 14.086], [1.485, 4.355, 13.53], [4.496, 5.927, 12.4], [3.104, 3.962, 6.991], [8.991, 5.843, 11.378], [1.863, 9.874, 10.845], [1.217, 8.551, 10.134], [7.609, 5.271, 10.701], [10.276, 0.852, 12.461], [3.061, 10.374, 9.798], [7.174, 2.787, 10.249], [4.598, 0.019, 7.512], [3.506, 0.895, 5.211], [0.924, 6.164, 6.886], [7.426, 4.479, 6.268], [9.435, 8.549, 8.584], [2.015, 3.902, 10.855], [6.266, 2.392, 12.666], [1.912, 10.171, 6.816], [0.801, 6.593, 8.455], [9.848, 1.529, 6.219], [10.056, 4.688, 11.738], [7.179, 7.775, 12.679], [3.828, 8.836, 5.65], [5.847, 0.659, 10.868], [4.62, 3.964, 6.323], [4.53, 3.043, 10.566], [2.581, 9.738, 12.26], [0.082, 7.699, 9.393], [3.237, 8.404, 8.169], [4.747, 4.584, 13.251], [8.407, 6.643, 12.687], [4.012, 5.619, 10.874], [5.884, 2.251, 11.082], [7.57, 10.186, 7.468], [6.955, 1.049, 14.879], [2.565, 8.672, 6.694], [8.167, 10.435, 9.773], [9.697, 3.078, 6.625], [7.554, 1.855, 13.56], [3.812, 8.504, 15.306], [3.872, 6.902, 14.957], [2.15, 1.126, 6.094], [9.974, 0.565, 7.532], [9.91, 5.659, 6.502], [6.497, 2.114, 6.855], [3.465, 4.253, 10.121], [7.138, 0.727, 6.284], [6.719, 9.895, 10.342], [8.919, 4.444, 6.973], [8.658, 4.427, 8.592], [4.135, 9.626, 8.797], [7.357, 4.198, 9.505], [5.552, 9.144, 9.461], [0.927, 3.858, 12.101], [6.092, 4.233, 8.47], [0.395, 2.37, 12.51], [2.488, 2.455, 6.99], [8.942, 10.105, 8.35], [6.124, 3.7, 6.926], [1.508, 7.546, 6.212], [8.492, 1.073, 5.439], [5.957, 6.682, 12.514], [7.164, 8.807, 11.461], [9.712, 6.931, 10.491], [3.309, 4.565, 8.456], [6.03, 0.002, 5.338], [0.724, 1.404, 5.362], [8.625, 1.021, 12.628], [3.602, 2.768, 21.971], [5.352, 3.884, 22.252], [0.105, 5.295, 21.77], [5.346, 5.255, 23.721], [8.875, 4.003, 20.052], [6.92, 0.507, 19.537], [7.124, 5.063, 19.66], [7.105, 1.302, 23.362], [7.103, 0.045, 21.78], [0.058, 7.712, 16.926], [1.851, 0.005, 23.734], [1.97, 1.493, 17.312], [7.1, 8.019, 21.963], [6.437, 9.813, 17.869], [1.702, 9.395, 20.136], [0.132, 10.065, 18.148], [5.603, 1.895, 16.29], [3.686, 10.078, 19.579], [0.255, 0.68, 19.749], [1.48, 8.408, 18.26], [3.59, 5.295, 21.77], [8.855, 2.849, 18.122], [8.856, 3.883, 22.255], [8.849, 5.258, 23.722], [5.709, 6.512, 19.282], [5.0, 1.219, 19.761], [8.858, 0.006, 23.732], [5.353, 0.006, 23.735], [5.35, 9.136, 22.262], [3.775, 2.945, 19.466], [3.599, 0.044, 21.778], [5.458, 6.557, 15.467], [0.105, 2.768, 21.973], [3.596, 6.546, 23.356], [1.853, 3.886, 22.259], [9.089, 6.361, 17.146], [0.104, 0.046, 21.774], [0.098, 8.02, 21.966], [5.356, 2.448, 23.781], [1.845, 7.699, 23.785], [8.312, 9.324, 19.987], [5.447, 3.882, 20.195], [7.457, 7.618, 17.077], [3.604, 1.299, 23.362], [5.539, 3.756, 15.722], [10.01, 4.584, 17.587], [3.462, 7.94, 18.858], [1.855, 2.448, 23.789], [5.35, 7.696, 23.784], [8.46, 6.596, 19.22], [2.889, 10.06, 17.754], [7.097, 6.549, 23.351], [9.365, 1.982, 16.321], [7.095, 5.294, 21.766], [3.332, 6.099, 19.667], [8.85, 9.136, 22.258], [0.104, 1.297, 23.362], [8.802, 1.374, 19.63], [3.552, 6.871, 13.33], [7.024, 8.102, 19.054], [7.106, 2.769, 21.968], [8.846, 7.698, 23.783], [1.392, 6.578, 19.241], [2.117, 4.098, 20.147], [1.848, 9.136, 22.259], [3.598, 8.019, 21.972], [2.355, 1.336, 19.567], [3.062, 5.762, 15.714], [1.849, 5.256, 23.732], [8.854, 2.449, 23.788], [4.038, 1.322, 15.07], [0.098, 6.55, 23.355], [6.064, 8.736, 15.873], [8.749, 5.537, 15.361], [0.382, 2.253, 18.476], [7.292, 4.552, 17.753], [5.359, 5.251, 17.127], [8.246, 3.252, 14.039], [0.186, 10.491, 13.764], [1.341, 0.216, 15.924], [0.254, 4.954, 19.642], [10.202, 3.777, 15.236], [3.254, 3.763, 14.818], [3.904, 2.259, 17.542], [1.624, 2.972, 15.985], [6.876, 4.989, 14.261], [6.953, 1.886, 17.897], [2.676, 10.204, 14.314], [5.521, 9.228, 20.168], [3.861, 4.782, 18.336], [9.822, 10.386, 15.89]]}, "structure_after_r2SCAN": {"cell_angstrom": [10.5, 10.5, 29.0], "elements": "O Si O O O Si Si Si Si O O Si O O O O Si O O O O O O Si O Si O O O O O Si O O O O Si O O Si O O Si O Si Si O O O Si Si Si Si O Si Si O Si O O O Si Si O O O O O O O O O O Hf O O O Hf Hf Hf O O O Hf O O O O Hf Hf Hf Hf O Hf Hf O O O O O Hf Hf O O O Hf Hf Hf O O O O O O O Hf O O O O O O O Hf O O Hf Hf Hf O O Hf O O O O Hf O O O O O O Hf Gd O O O Mg O O O Mg Gd Gd O O Gd O Gd O O Gd", "tags": "1001110111111100000110001101011101111010101110000101000111010000011100012222111221212111111121221122212122212222111211122112121221112211221122121111111111111111111", "positions_angstrom": [[0.438, 0.342, 10.969], [4.524, 10.298, 5.874], [1.972, 4.996, 6.42], [7.177, 8.629, 13.958], [1.53, 4.43, 13.398], [4.495, 6.039, 12.288], [3.104, 3.962, 6.991], [8.984, 5.87, 11.343], [1.839, 9.944, 10.777], [1.225, 8.595, 10.092], [7.591, 5.342, 10.654], [10.245, 0.89, 12.368], [3.048, 10.421, 9.736], [7.166, 2.841, 10.291], [4.598, 0.019, 7.512], [3.506, 0.895, 5.211], [0.924, 6.164, 6.886], [7.426, 4.479, 6.268], [9.435, 8.549, 8.584], [1.975, 3.905, 10.764], [6.219, 2.389, 12.68], [1.912, 10.171, 6.816], [0.801, 6.593, 8.455], [9.848, 1.529, 6.219], [10.004, 4.675, 11.702], [7.18, 7.858, 12.576], [3.828, 8.836, 5.65], [5.831, 0.703, 10.819], [4.62, 3.964, 6.323], [4.509, 3.081, 10.575], [2.543, 9.831, 12.194], [0.097, 7.715, 9.385], [3.237, 8.404, 8.169], [4.797, 4.7, 13.121], [8.375, 6.69, 12.627], [3.954, 5.676, 10.798], [5.86, 2.289, 11.091], [7.57, 10.186, 7.468], [7.101, 1.116, 14.87], [2.565, 8.672, 6.694], [8.171, 10.526, 9.736], [9.697, 3.078, 6.625], [7.58, 1.941, 13.513], [3.725, 8.521, 15.278], [3.888, 6.952, 14.853], [2.15, 1.126, 6.094], [9.974, 0.565, 7.532], [9.91, 5.659, 6.502], [6.497, 2.114, 6.855], [3.443, 4.278, 10.099], [7.138, 0.727, 6.284], [6.728, 9.96, 10.294], [8.919, 4.444, 6.973], [8.658, 4.427, 8.592], [4.135, 9.626, 8.797], [7.352, 4.224, 9.503], [5.553, 9.161, 9.457], [0.911, 3.878, 12.022], [6.092, 4.233, 8.47], [0.429, 2.382, 12.473], [2.488, 2.455, 6.99], [8.942, 10.105, 8.35], [6.124, 3.7, 6.926], [1.508, 7.546, 6.212], [8.492, 1.073, 5.439], [5.926, 6.835, 12.336], [7.255, 8.875, 11.359], [9.76, 6.946, 10.498], [3.309, 4.565, 8.456], [6.03, 0.002, 5.338], [0.724, 1.404, 5.362], [8.606, 1.135, 12.513], [3.626, 3.023, 21.762], [5.376, 4.14, 22.043], [0.13, 5.55, 21.562], [5.37, 5.511, 23.512], [8.862, 4.284, 19.87], [6.938, 0.8, 19.392], [7.108, 5.341, 19.474], [7.129, 1.557, 23.153], [7.127, 0.3, 21.571], [0.013, 7.998, 16.815], [1.875, 0.261, 23.525], [1.913, 1.683, 17.173], [7.124, 8.274, 21.754], [6.367, 10.185, 17.664], [1.738, 9.642, 19.95], [0.226, 10.39, 17.972], [5.654, 1.943, 16.271], [3.71, 10.337, 19.375], [0.272, 0.962, 19.595], [1.514, 8.653, 18.109], [3.615, 5.551, 21.562], [8.901, 3.119, 18.0], [8.88, 4.139, 22.046], [8.873, 5.514, 23.513], [5.701, 6.822, 19.272], [5.0, 1.481, 19.558], [8.882, 0.261, 23.523], [5.377, 0.262, 23.526], [5.374, 9.392, 22.053], [3.786, 3.196, 19.269], [3.623, 0.299, 21.569], [5.489, 6.69, 15.324], [0.129, 3.024, 21.764], [3.62, 6.802, 23.147], [1.877, 4.141, 22.05], [9.041, 6.619, 16.995], [0.128, 0.302, 21.565], [0.123, 8.276, 21.757], [5.38, 2.704, 23.573], [1.869, 7.954, 23.577], [8.309, 9.598, 19.75], [5.464, 4.131, 20.003], [7.457, 7.958, 16.909], [3.628, 1.554, 23.153], [5.604, 3.769, 15.576], [10.019, 4.878, 17.459], [3.505, 8.211, 18.655], [1.879, 2.704, 23.58], [5.374, 7.952, 23.575], [8.407, 6.886, 19.043], [2.895, 10.299, 17.548], [7.122, 6.804, 23.142], [9.398, 2.225, 16.244], [7.119, 5.55, 21.558], [3.43, 6.378, 19.491], [8.875, 9.392, 22.049], [0.129, 1.553, 23.153], [8.837, 1.632, 19.488], [3.552, 6.971, 13.231], [7.003, 8.382, 18.871], [7.131, 3.025, 21.759], [8.87, 7.954, 23.574], [1.47, 6.831, 19.062], [2.153, 4.336, 19.96], [1.872, 9.392, 22.05], [3.622, 8.275, 21.763], [2.375, 1.57, 19.376], [3.148, 5.754, 15.59], [1.873, 5.512, 23.524], [8.878, 2.704, 23.58], [4.196, 1.208, 15.021], [0.123, 6.806, 23.147], [5.992, 9.016, 15.684], [8.772, 5.769, 15.227], [0.403, 2.568, 18.383], [7.285, 4.904, 17.546], [5.355, 5.317, 16.88], [8.27, 3.363, 13.917], [0.082, 10.464, 13.64], [1.258, 0.491, 15.728], [0.34, 5.191, 19.414], [10.246, 4.006, 15.106], [3.343, 3.762, 14.682], [3.889, 2.48, 17.346], [1.647, 3.139, 15.858], [6.914, 5.112, 14.148], [6.988, 2.229, 17.836], [2.655, 10.218, 14.284], [5.546, 9.522, 19.979], [3.926, 5.033, 18.182], [9.713, 10.54, 15.781]]}, "run_times": ["melt and quench of 2 cells with the learned potential PET-MAD, 64 runs (163 atoms): 2,871 to 4,697 s each on 4 vCPUs (AMD EPYC).", "r²SCAN relaxation in VASP, 126 runs (163 atoms): 988 to 4,144 s each on 16 vCPUs (AMD EPYC, Intel Xeon).", "HSE06 single point in VASP, 4 runs (163 atoms): 1,244 to 1,640 s each on 16 vCPUs (AMD EPYC, Intel Xeon)."]}